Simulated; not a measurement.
{"formula": "Fe5O8", "space_group": "C2/m", "property": "surface energy and band edges", "of": {"face": "(1 1 1)", "termination": "O, with Fe2O2 at 0.65 Å, O at 1.30 Å and Fe at 1.43 Å beneath it as cut"}, "method": {"name": "r²SCAN on a slab", "program": "dft", "known_error": "Magnets with a gap are untested, and on ten faces of other crystals ionisation energies were on average 0.8 eV too low in r²SCAN and 0.4 eV off in HSE06, and up to 1.7 and 1.1 too low."}, "notes": ["The slab was started in the crystal's magnetic order, and no other was tried at the face.", "The moments are sizes, for each element's outermost atoms, however deep those lie. Each is within a sphere whose radius is about 0.4 of its atom's shortest bond, so a change in that bond at the face changes the value by that alone.", "The cut breaks 14.7 Fe–O (1.99 to 2.03 Å) bonds per nm², for the two new faces together.", "The slab's atoms weren't shaken in DFT, so any distortion that orders the orbitals at the face may have been missed. In our tests with a U on six faces whose ions have a choice of orbitals, shaking lowered two surface energies, by 12 and 23%.", "The slab is bare and stoichiometric. A learned potential (PET-OMat) chose its cut and starting positions, from which r²SCAN relaxed it, with its middle held. A reconstruction may have been missed.", "The remaining notes are on the crystal's structure and ground state.", "r²SCAN can choose the wrong magnetic order, or give one to a crystal that really has none."], "caution": "Some of these results are doubtful; see the notes after them.", "values": {"surface_energy_J_per_m2": 0.86, "ionisation_energy_eV": 6.2, "electron_affinity_eV": 5.54, "tensile_surface_stress_averaged_over_directions_N_per_m": -0.2, "outer_atoms_move_out_from_slab_middle_A": {"O": 0.04}, "moment_within_spheres_of_topmost_atoms_μB": {"Fe": 3.51}, "their_moment_within_spheres_in_the_crystal_μB": {"Fe": 3.65}}, "structure": {"cell": {"a": 9.653, "b": 5.767, "c": 5.013, "beta": 97.57}, "sites": [["Fe", "2a", 0, 0, 0], ["Fe", "4h", 0, 0.2594, 0.5], ["Fe", "4i", 0.2922, 0, 0.9286], ["O", "4i", 0.0956, 0, 0.326], ["O", "4i", 0.3923, 0, 0.6452], ["O", "8j", 0.1289, 0.2316, 0.8521]], "relaxed_in": "r²SCAN", "starting_structure": "a guess, made by putting other elements into another crystal's structure, and relaxing or resizing it with learned potentials", "slab": {"atoms": 78, "thickness_A": 20.3, "surface_cell": {"a": 5.62, "b": 7.64, "gamma": 108.2}}}, "ground_state": {"method": "r²SCAN", "program": "dft", "energy_above_hull_meV_per_atom": 57, "magnetic_order": "ferrimagnetic"}, "notes_on_the_results": {"notes": ["A calculation of the band edges in HSE06 failed, since the slab's spins changed in one of its runs.", "In r²SCAN+U (U = 2.5 eV on Fe) the crystal has a gap of 0.41 eV. Here it's relaxed and cut without the U, which our slabs keep only for closed shells, or for magnets with a clear gap. The slab's d or f electrons may still have settled in other orbitals than the crystal's, which isn't checked directly.", "The remaining notes are on the crystal's structure and ground state.", "The crystal's relaxation moved far from the starting structure.", "Another structure of this formula, one from the Materials Project in space group P4_332, lies 22 meV per atom below the crystal.", "Without a U, the gap in r²SCAN of a compound with moments on an open d shell can be several times too narrow."]}, "run_times": {"this_property": ["The learned potential PET-OMat, first guess at the structure, which DFT may not use (13 atoms): 11 s on 4 vCPUs (AMD EPYC).", "The learned potential PET-OMat, screening and relaxations of candidate slabs, 4 runs: from 93 s (at most 96 atoms, 1 face) to 4.8 min (at most 96 atoms, 13 faces) on 16 vCPUs (AMD EPYC), summing to 11 min.", "r²SCAN relaxation in a fixed cell, 7 runs (spin-polarised, cell with vacuum): from 60 s (39 atoms, 16 k-points, 7 steps) to 4.3 min (65 atoms, 49 k-points, 7 steps) on 16 vCPUs (AMD EPYC), summing to 13 min.", "r²SCAN single point, 15 runs (spin-polarised): from 9 s (13 atoms, 175 k-points) to 5.5 min (65 atoms, 100 k-points, cell with vacuum) on 16 vCPUs (AMD EPYC), summing to 21 min.", "r²SCAN single point with band energies, 2 runs (spin-polarised, cell with vacuum): 1.8 min (65 atoms, 30 k-points, bands at 28 k-points) and 2.9 min (78 atoms, 20 k-points, bands at 29 k-points) on 16 vCPUs (AMD EPYC).", "r²SCAN single point with band energies, 2 runs (13 atoms, bands at 1 k-point, spin-polarised): 12 s (50 k-points) and 18 s (135 k-points) on 4 vCPUs (AMD EPYC).", "HSE06 single point with band energies, 2 runs (13 atoms, 50 k-points, bands at 6 k-points, spin-polarised): 34 to 39 s each on 16 vCPUs (AMD EPYC).", "PBEsol+U single point, 2 runs (13 atoms, 3×3×3 k-mesh, spin-polarised): 7 s each on 4 vCPUs (AMD EPYC).", "PBEsol+U search for the lowest filling of the orbitals (13 atoms, 3×3×3 k-mesh, spin-polarised, light settings): 7 s on 4 vCPUs (AMD EPYC).", "HSE06 single point, 3 runs (spin-polarised, cell with vacuum): from 2.9 min (39 atoms, 12 k-points) to 13 min (39 atoms, 16 k-points) on 16 vCPUs (AMD EPYC), summing to 21 min.", "Together these used 19 vCPU-hours.", "These runs were for 3 cuts of its faces together."]}}